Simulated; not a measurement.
{"material": "amorphous Al₅₆Zr₃₉Ta₅ oxide", "nominal_atomic_percent": {"Al": 20.4, "O": 63.57, "Ta": 1.82, "Zr": 14.21}, "how_its_cells_were_made": "The learned potential PET-MAD-S 1.6 cooled 6 melts of about 99 atoms (starting temperature 3200 to 4200 K) at 69 to 91 K/ps, with its pressure corrected to DFT's, to 45% of their starting temperature, and then to 300 K in a few ps. VASP, in r²SCAN+rVV10 without spin, then relaxed each glass's atoms and volume at 0 K. Springs kept the hot anions from pairing. So fast a quench leaves more disorder than a real glass has, and the composition may really crystallise or unmix.", "cell": "Number 1 of 6. One cell's values scatter about the glass's.", "atoms_in_the_cell": {"Al": 20, "O": 63, "Ta": 2, "Zr": 14}, "structure": {"method": "A learned potential's quench, last relaxed in r²SCAN+rVV10 by our DFT code.", "cubic_cell_side_angstrom": 10.36, "positions_angstrom": {"Al": [[4.65, 7.76, 8.38], [8.28, 8.43, 4.16], [7.43, 9.27, 9.84], [1.83, 2.76, 9.98], [6.22, 1.83, 9.43], [0.52, 10.16, 3.7], [10.01, 8.37, 6.06], [8.6, 5.92, 5.4], [4.38, 9.2, 0.44], [9.52, 1.11, 10.06], [4.15, 1.94, 1.44], [9.31, 8.65, 1.27], [2.61, 1.65, 4.24], [4.08, 9.56, 6.13], [3.58, 0.65, 8.67], [6.21, 8.92, 2.52], [1.56, 0.13, 1.1], [8.03, 3.86, 0.19], [3.13, 9.26, 3.56], [0.57, 7.1, 3.31]], "O": [[5.36, 8.31, 6.78], [0.11, 7.26, 1.61], [9.54, 1.49, 8.37], [1.11, 0.91, 5.09], [8.05, 8.88, 2.5], [9.18, 1.77, 3.2], [0.16, 9.49, 7.32], [4.08, 7.52, 10.2], [9.35, 4.39, 4.7], [0.49, 6.77, 8.93], [9.03, 9.84, 10.31], [2.14, 0.42, 2.82], [4.3, 9.02, 2.29], [7.96, 1.08, 6.15], [7.28, 3.2, 8.94], [2.15, 1.8, 8.52], [6.13, 3.14, 6.35], [8.34, 2.08, 0.57], [3.59, 2.54, 5.68], [3.73, 0.2, 4.66], [6.16, 9.36, 0.72], [5.43, 0.38, 6.38], [3.05, 7.38, 7.6], [9.17, 4.98, 9.83], [2.6, 5.74, 1.06], [4.01, 5.64, 4.03], [7.52, 8.34, 8.34], [6.39, 0.55, 3.15], [4.6, 5.67, 6.37], [2.2, 4.67, 6.71], [3.48, 0.54, 0.48], [4.72, 1.99, 8.57], [10.28, 3.11, 6.8], [1.54, 5.78, 3.85], [3.67, 8.14, 4.98], [5.78, 6.4, 8.76], [5.87, 2.04, 0.87], [6.74, 5.16, 0.41], [4.48, 9.5, 8.97], [6.53, 8.75, 4.5], [6.55, 3.07, 3.57], [6.02, 7.04, 2.72], [3.89, 4.45, 9.03], [8.69, 5.31, 7.13], [1.47, 8.54, 3.82], [1.67, 9.28, 10.14], [4.81, 4.54, 1.87], [2.73, 10.12, 7.25], [2.89, 3.07, 0.96], [9.59, 9.48, 4.72], [9.32, 6.92, 4.02], [8.26, 3.98, 2.06], [6.99, 0.37, 8.79], [1.16, 4.21, 9.32], [8.2, 7.58, 0.22], [8.32, 7.81, 6.02], [1.52, 3.06, 3.73], [7.0, 5.63, 4.69], [4.01, 2.32, 3.19], [0.68, 6.94, 6.3], [0.73, 1.56, 0.37], [0.09, 9.86, 1.99], [0.46, 4.35, 1.8]], "Ta": [[10.06, 3.48, 3.28], [7.39, 1.89, 2.37]], "Zr": [[7.07, 9.67, 6.86], [8.2, 2.75, 7.12], [4.29, 3.81, 7.18], [2.86, 4.51, 2.68], [7.76, 6.4, 9.1], [5.49, 6.95, 4.95], [2.66, 6.29, 5.61], [4.59, 5.58, 0.05], [0.81, 1.17, 7.08], [1.58, 8.42, 8.41], [0.68, 5.76, 0.35], [5.39, 1.82, 4.9], [6.55, 5.12, 2.63], [0.41, 4.98, 7.59]]}}, "density": {"method": "The volume that VASP's r²SCAN+rVV10 gave after the learned potential's quench.", "known_error": "It was 4% from the measured density (root mean square) in 45 oxide glasses and dense films.", "g_per_cm3": 4.76}, "thermal_conductivity": {"method": "Calculated by the harmonic theory of Allen and Feldman, in r²SCAN+rVV10 without spin, by our plane-wave PAW DFT code. That relaxed the cell's atoms again at its volume, to 0.003 eV/Å, and found its force constants by perturbation theory, at 500 eV and Γ. They were interpolated to 4×4×4 wavevectors, with the long-ranged forces of the Born charges. A mode's diffusivity sums its couplings to the others by the heat flux, and we gave that sum's delta function a Gaussian's standard deviation of 1.4 meV, which is four spacings of the lower half of the modes. The modes have Bose–Einstein statistics, and the structure is frozen at every temperature. Anharmonicity, the long free paths of sound waves, any electrons' heat and a film's interfaces are left out.", "known_error": "It usually reads low, and it failed its check on films. For about 55 bulk oxide glasses at room temperature, it gave a median 0.8 of the measured value, and 0.65 to 1.1 for eight in ten. About a quarter of those were measured as diffusivities, which we multiplied by our own heat capacities. For 19 oxide and nitride films the median was 0.8 too, but that range was 0.5 to 1.6, and it predicted the changes between one laboratory's films no better than assuming none. In–Zn and In–Ga–Zn oxides read 0.45 to 0.75, and no oxide of Hf or Zr could be checked. Other temperatures are nearly unchecked, and the cold values can be much lower still, as Si₃N₄'s was at 100 K.", "at_300_k_w_per_m_k": 1.15, "along_x_y_and_z_at_300_k_w_per_m_k": [1.22, 1.07, 1.17], "by_temperature_w_per_m_k": {"100 K": 0.468, "150 K": 0.715, "200 K": 0.907, "250 K": 1.05, "300 K": 1.15, "400 K": 1.29, "500 K": 1.37, "600 K": 1.41}}, "dielectric_response": {"method": "Perturbation theory in r²SCAN+rVV10 by our DFT code, on a shifted 2×2×2 mesh, with the ions' part from the harmonic modes at Γ. One soft mode can dominate that part in a cell.", "known_error": "These weren't themselves checked against measurements. In 356 oxide cells both constants were a median 2% above those of a method in VASP, whose static constant erred by about 25% against measured oxides. That one was 1.6 to 1.8 times too high for five of nine films with much La or Zr, and only 0.4 to 0.6 of the four highest measured constants, those of Nb₂O₅, SrTa₂O₆, LaLuO₃ and a bismuth borate.", "electronic_dielectric_constant": 3.84, "static_dielectric_constant": 15.6, "mean_born_charges_e": {"Al": 2.99, "O": -2.21, "Ta": 5.29, "Zr": 4.89}}, "run_times": ["r²SCAN+rVV10 relaxation, perturbation theory with a field and Allen–Feldman sums in our DFT code (99 atoms): 394 s on 16 vCPUs (AMD EPYC)."]}